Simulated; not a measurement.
{"material": "amorphous SiO₂/largely crystalline HfO₂ with an oxide layer of 50% Sr and 50% Zr, at 10.9×10¹⁴ cations/cm²", "family": "thinner and thicker dipole layers between amorphous silica and largely crystalline hafnia", "design": {"dopant": "Zr", "codopant": "Sr", "share": 50, "cations": 12}, "added_cations_1e14_per_cm2": {"Sr": 5.44, "Zr": 5.44}, "method": "Learned potentials made this structure. NEP89 quenched the two films, and PET-MAD relaxed them, and then, with every mass set to 25 u, melted the middle of the stack at 5000 K, held it at 3200 K for 4.5 ps, cooled it to 1400 K in 9 ps and then to 100 K, and relaxed it. r²SCAN at 500 eV (PAW, Γ point, dipole correction) then relaxed it for up to 12 steps, towards 0.12 eV/Å. Atoms tagged 0 stayed where the potentials put them, and those tagged 2 moved as one body. The undoped stacks' and crystalline oxides' values were calculated beforehand in the DFT code, with the same PAW files. A threshold shift is the vacuum step of a blank, which is the same stack with a layer of HfO₂, less this stack's. The blank's layer has as many cations as this one. What HSE06 adds to the blank is taken from a blank with eight. No cell was tested for whether bonds still join the silica to the hafnia.", "check_against_measurements": "At this dose the method failed its check. With La, Al and Y, mean shifts from the blank were 0.37 V off, where predicting no shift gives 0.29, though the three came out in the measured order. From the stack with no layer, which wasn't the check's zero, they were 0.20 V off. The measured values were interpolated or scaled from other doses, and the other elements and quantities are unchecked at this one. Measured with Sr alone, in other stacks: the most negative of five caps of unknown dose (Kirsch et al., Applied Physics Letters, 2008), whose shifts were 0.25 to 0.6 V in size (Sivasubramani et al., VLSI Symposium 2007). No measured shift was compared for Zr.", "limits": "There is no silicon channel, gate metal or fixed charge, and the layer was put at the interface by hand. The potentials have no explicit long-range electrostatics. PET-MAD's energies favour large dipoles more than r²SCAN's do, so it probably exaggerates differences between layers. The slab's free faces can set its gap. The melt's height is fixed by an assumed volume for each oxide, which the added thickness mostly repeats.", "note": "This is one small glass. Its step scatters from glass to glass by 0.6 to 1.2 V, depending on the layer, so only the mean of many is a prediction. A state's shares are as the DFT code divides it among the atoms, and another division would give other shares.", "zero_of_the_shifts": "The blank only adds HfO₂ to HfO₂, which should shift nothing, yet its vacuum step lies 0.41 ± 0.05 V from that of the stack with no layer, for an unknown cause. So the zero of these shifts is unsure by about that much, and those from the blank were mostly more negative than the measured ones.", "threshold_shift_of_all_cells_V": {"mean": -0.906, "standard_error": 0.074, "cells": 127, "mean_from_the_stack_with_no_layer": -0.501}, "r2SCAN": {"vacuum_step_hafnia_less_silica_eV": 0.712, "slab_gap_eV": 3.459, "highest_filled_state_shares": {"Si": 0.01, "O": 0.93, "Hf": 0.0, "Sr": 0.01, "Zr": 0.05}, "lowest_empty_state_shares": {"Si": 0.23, "O": 0.72, "Hf": 0.0, "Sr": 0.04, "Zr": 0.01}, "threshold_shift_V": -2.228, "largest_force_left_eV_per_angstrom": 0.397, "dopants": {"Sr": {"effective_coordination_number": 5.2, "oxygen_bond_angstrom": 2.56, "share_of_its_oxygens_on_Si": 0.56, "share_of_its_oxygens_on_Hf": 0.37}, "Zr": {"effective_coordination_number": 5.51, "oxygen_bond_angstrom": 2.096, "share_of_its_oxygens_on_Si": 0.3, "share_of_its_oxygens_on_Hf": 0.52}}, "Si_O_Si_bridges": 42, "oxygens_on_one_Si": 12, "O_O_bonds": 0}, "structure_from_the_learned_potentials": {"cell_angstrom": [10.5, 10.5, 31.0], "elements": "Si Si O O O Si O Si Si O O Si O O Si O O O O O O Si O O Si Si Si Si O O O Si O O O O Si O Si O O O O O Si O O O Si O O Si O Si O O Si O O O Si O Si O O O O O Si O Si O Hf O Hf O O O O O O O O O Hf Hf Hf Hf O O O O O O O Hf Hf Hf O O O O O Hf Hf O O O O Hf O Hf O O O Hf O Hf Hf O Hf O O Hf O O O O Hf Hf Hf O Hf O O O O O Hf O Hf O O O Sr Zr O O O O O O O O O Zr O O O Sr Zr O Zr Sr Sr Zr O O O O Sr Sr Zr O", "tags": "110100111011100001001011010000100110001000000011011111000101111100111011111111111121212121222112112221222221222212122122121212212121112121111222111111111111111111111111111111", "positions_angstrom": [[8.417, 2.249, 14.85], [5.832, 7.582, 9.814], [6.332, 1.3, 5.475], [7.596, 2.34, 11.335], [5.314, 8.679, 8.683], [4.929, 1.329, 6.329], [3.054, 0.441, 12.631], [7.66, 3.952, 10.865], [0.7, 8.273, 11.839], [9.841, 3.925, 7.203], [8.785, 4.621, 11.838], [8.682, 1.31, 11.986], [0.988, 3.773, 11.722], [1.359, 10.039, 5.722], [8.41, 9.022, 7.67], [3.289, 8.158, 5.902], [5.456, 6.79, 6.699], [6.088, 6.786, 17.146], [3.045, 9.826, 7.915], [9.927, 9.384, 7.24], [4.538, 6.731, 10.331], [8.284, 3.799, 7.664], [2.12, 1.542, 10.576], [0.884, 8.746, 13.38], [10.483, 0.13, 6.367], [1.824, 8.701, 14.817], [7.74, 1.018, 6.25], [6.879, 6.454, 7.393], [4.402, 2.863, 6.409], [0.426, 1.409, 7.237], [9.575, 8.373, 11.479], [3.821, 6.833, 6.681], [3.861, 0.31, 5.639], [1.106, 1.491, 15.151], [6.804, 1.914, 14.833], [8.003, 7.577, 7.064], [0.567, 2.962, 7.629], [3.082, 6.84, 8.16], [0.796, 2.496, 10.745], [7.867, 2.301, 7.236], [8.279, 9.181, 9.262], [9.19, 0.723, 5.496], [6.716, 6.516, 9.012], [3.444, 5.372, 6.055], [4.472, 10.071, 8.688], [1.948, 3.514, 7.054], [8.948, 1.361, 13.576], [4.055, 10.449, 10.231], [2.856, 9.693, 6.285], [4.594, 2.555, 13.413], [6.166, 4.436, 11.176], [3.53, 5.838, 9.359], [6.768, 8.157, 11.033], [5.39, 2.714, 14.796], [8.104, 3.951, 9.256], [0.556, 2.949, 9.247], [3.469, 4.04, 7.005], [10.107, 1.515, 11.253], [7.447, 10.14, 7.032], [0.796, 5.84, 16.698], [8.963, 5.093, 13.439], [1.624, 9.317, 10.946], [1.743, 5.259, 11.782], [2.794, 5.277, 12.969], [3.98, 4.497, 8.51], [5.157, 0.792, 7.863], [2.486, 5.156, 10.323], [8.009, 10.361, 11.666], [2.634, 0.087, 11.158], [7.414, 4.981, 6.968], [8.204, 8.986, 10.855], [7.861, 6.225, 13.75], [7.578, 6.412, 21.327], [0.426, 7.616, 19.772], [7.555, 1.199, 21.387], [5.639, 9.13, 18.128], [7.7, 4.998, 19.719], [9.301, 2.593, 21.898], [9.309, 7.817, 21.816], [0.63, 10.211, 19.807], [2.33, 5.257, 21.586], [2.275, 0.018, 21.668], [2.333, 9.531, 25.516], [5.847, 7.801, 21.836], [2.331, 2.846, 23.99], [2.294, 3.706, 20.048], [5.831, 8.095, 23.996], [9.307, 9.122, 20.178], [4.081, 6.692, 23.51], [5.924, 2.591, 21.831], [9.333, 9.527, 25.521], [7.581, 9.214, 23.703], [2.331, 1.47, 25.463], [9.304, 5.288, 21.706], [2.341, 8.358, 18.082], [4.083, 0.181, 25.088], [2.289, 9.034, 20.1], [9.313, 3.805, 20.297], [2.332, 6.721, 25.466], [0.582, 9.214, 23.7], [0.584, 6.693, 23.509], [9.321, 0.084, 21.616], [0.581, 3.964, 23.698], [5.832, 2.847, 23.991], [7.583, 0.18, 25.089], [2.329, 4.279, 25.517], [7.58, 6.694, 23.51], [2.248, 2.554, 21.79], [4.08, 1.443, 23.507], [7.582, 5.43, 25.089], [0.584, 1.442, 23.505], [9.332, 2.846, 23.99], [7.56, 7.775, 19.788], [5.833, 4.275, 25.52], [5.844, 5.281, 21.486], [4.081, 5.43, 25.091], [7.583, 1.442, 23.506], [5.815, 9.116, 20.222], [0.582, 5.43, 25.088], [9.332, 6.717, 25.463], [0.582, 1.136, 21.393], [4.082, 3.965, 23.702], [2.33, 7.787, 21.726], [9.332, 8.096, 23.994], [3.528, 5.805, 16.898], [4.085, 9.217, 23.699], [9.332, 1.466, 25.459], [9.384, 9.069, 18.152], [2.333, 8.097, 23.993], [4.032, 1.097, 21.431], [0.583, 0.181, 25.086], [0.525, 4.898, 19.859], [4.075, 6.283, 21.366], [0.367, 2.389, 19.809], [5.831, 9.524, 25.525], [2.351, 3.134, 18.093], [9.332, 4.277, 25.518], [5.825, 0.067, 21.67], [7.509, 8.245, 17.525], [7.667, 2.47, 19.804], [0.576, 6.342, 21.376], [5.833, 1.465, 25.458], [7.582, 3.965, 23.7], [5.829, 6.716, 25.465], [7.509, 4.895, 16.721], [0.303, 7.543, 17.558], [0.58, 8.711, 15.881], [4.128, 2.412, 19.981], [7.509, 9.469, 16.051], [2.711, 3.718, 15.316], [8.889, 6.951, 16.777], [4.005, 4.906, 19.703], [4.253, 7.552, 19.779], [4.482, 1.901, 15.928], [8.841, 2.037, 16.372], [2.836, 1.35, 14.552], [5.748, 3.489, 17.951], [8.577, 3.816, 14.426], [2.869, 9.879, 15.099], [0.444, 1.241, 17.438], [5.828, 3.738, 20.015], [4.009, 10.113, 19.958], [1.765, 5.432, 15.035], [5.326, 5.658, 13.236], [6.614, 0.982, 17.356], [3.87, 3.85, 17.068], [5.572, 4.251, 15.231], [0.005, 5.482, 13.806], [1.017, 6.725, 11.559], [7.524, 10.288, 19.808], [8.962, 8.312, 14.565], [4.749, 2.446, 11.129], [4.261, 7.473, 17.733], [2.608, 7.295, 14.796]]}, "structure_after_r2SCAN": {"cell_angstrom": [10.5, 10.5, 31.0], "elements": "Si Si O O O Si O Si Si O O Si O O Si O O O O O O Si O O Si Si Si Si O O O Si O O O O Si O Si O O O O O Si O O O Si O O Si O Si O O Si O O O Si O Si O O O O O Si O Si O Hf O Hf O O O O O O O O O Hf Hf Hf Hf O O O O O O O Hf Hf Hf O O O O O Hf Hf O O O O Hf O Hf O O O Hf O Hf Hf O Hf O O Hf O O O O Hf Hf Hf O Hf O O O O O Hf O Hf O O O Sr Zr O O O O O O O O O Zr O O O Sr Zr O Zr Sr Sr Zr O O O O Sr Sr Zr O", "tags": "110100111011100001001011010000100110001000000011011111000101111100111011111111111121212121222112112221222221222212122122121212212121112121111222111111111111111111111111111111", "positions_angstrom": [[8.042, 2.258, 14.659], [5.813, 7.569, 9.813], [6.332, 1.3, 5.475], [7.383, 2.268, 11.133], [5.314, 8.679, 8.683], [4.929, 1.329, 6.329], [2.874, -0.008, 12.642], [7.532, 3.91, 10.815], [0.652, 8.17, 11.703], [9.841, 3.925, 7.203], [8.721, 4.409, 11.784], [8.503, 1.331, 11.849], [0.997, 3.711, 11.711], [1.359, 10.039, 5.722], [8.41, 9.022, 7.67], [3.289, 8.158, 5.902], [5.456, 6.79, 6.699], [5.417, 6.643, 16.15], [3.045, 9.826, 7.915], [9.927, 9.384, 7.24], [4.501, 6.761, 10.32], [8.284, 3.799, 7.664], [2.019, 1.457, 10.671], [0.946, 8.506, 13.244], [10.483, 0.13, 6.367], [1.529, 8.63, 14.823], [7.74, 1.018, 6.25], [6.879, 6.454, 7.393], [4.402, 2.863, 6.409], [0.426, 1.409, 7.237], [9.514, 8.34, 11.462], [3.821, 6.833, 6.681], [3.861, 0.31, 5.639], [0.575, 1.171, 14.611], [6.456, 1.869, 14.457], [8.003, 7.577, 7.064], [0.567, 2.962, 7.629], [3.082, 6.84, 8.16], [0.712, 2.449, 10.747], [7.867, 2.301, 7.236], [8.279, 9.181, 9.262], [9.19, 0.723, 5.496], [6.716, 6.516, 9.012], [3.444, 5.372, 6.055], [4.472, 10.071, 8.688], [1.948, 3.514, 7.054], [8.71, 1.44, 13.422], [3.998, 10.453, 10.203], [2.856, 9.693, 6.285], [4.141, 2.358, 13.104], [6.076, 4.484, 11.116], [3.514, 5.836, 9.379], [6.729, 8.146, 11.024], [4.98, 2.556, 14.46], [8.104, 3.951, 9.256], [0.556, 2.949, 9.247], [3.469, 4.04, 7.005], [9.947, 1.532, 11.143], [7.447, 10.14, 7.032], [0.285, 5.564, 16.364], [8.817, 5.042, 13.321], [1.525, 9.212, 10.757], [1.643, 5.238, 11.77], [2.635, 5.453, 12.991], [3.98, 4.497, 8.51], [5.157, 0.792, 7.863], [2.563, 5.078, 10.386], [7.933, 10.328, 11.62], [2.552, -0.045, 11.11], [7.414, 4.981, 6.968], [8.158, 8.956, 10.838], [7.755, 6.233, 13.418], [6.905, 5.877, 20.821], [-0.275, 7.089, 19.287], [6.865, 0.612, 20.922], [4.982, 8.71, 17.616], [7.049, 4.476, 19.228], [8.622, 2.011, 21.402], [8.598, 7.235, 21.31], [-0.054, 9.661, 19.374], [1.656, 4.702, 21.061], [1.602, -0.54, 21.216], [1.64, 8.93, 25.023], [5.148, 7.222, 21.315], [1.638, 2.246, 23.498], [1.575, 3.148, 19.599], [5.138, 7.495, 23.503], [8.598, 8.593, 19.71], [3.388, 6.092, 23.017], [5.226, 1.995, 21.364], [8.64, 8.926, 25.028], [6.888, 8.614, 23.211], [1.638, 0.87, 24.97], [8.62, 4.711, 21.22], [1.67, 8.007, 17.652], [3.39, -0.419, 24.595], [1.614, 8.516, 19.67], [8.638, 3.237, 19.821], [1.639, 6.12, 24.973], [-0.111, 8.613, 23.208], [-0.109, 6.093, 23.016], [8.625, -0.492, 21.154], [-0.112, 3.364, 23.205], [5.138, 2.247, 23.498], [6.89, -0.421, 24.596], [1.636, 3.678, 25.024], [6.887, 6.094, 23.017], [1.584, 1.981, 21.295], [3.387, 0.842, 23.014], [6.889, 4.83, 24.596], [-0.109, 0.842, 23.012], [8.639, 2.246, 23.497], [6.87, 7.226, 19.228], [5.14, 3.675, 25.027], [5.161, 4.731, 20.996], [3.388, 4.83, 24.598], [6.89, 0.842, 23.013], [5.12, 8.55, 19.717], [-0.111, 4.829, 24.595], [8.639, 6.117, 24.97], [-0.103, 0.567, 20.924], [3.389, 3.364, 23.21], [1.665, 7.199, 21.224], [8.639, 7.496, 23.502], [3.011, 5.324, 16.604], [3.392, 8.616, 23.206], [8.639, 0.866, 24.966], [8.701, 8.722, 17.692], [1.64, 7.496, 23.5], [3.368, 0.536, 20.941], [-0.11, -0.419, 24.594], [-0.166, 4.35, 19.372], [3.396, 5.757, 20.798], [-0.285, 1.845, 19.343], [5.138, 8.924, 25.032], [1.703, 2.571, 17.632], [8.639, 3.676, 25.025], [5.142, -0.525, 21.187], [6.844, 7.963, 16.929], [6.979, 1.914, 19.349], [-0.113, 5.776, 20.882], [5.14, 0.864, 24.965], [6.889, 3.364, 23.208], [5.136, 6.115, 24.973], [6.942, 4.641, 16.594], [-0.347, 7.239, 17.162], [0.076, 8.589, 15.59], [3.5, 1.832, 19.454], [6.975, 9.301, 15.572], [2.225, 3.354, 15.031], [8.294, 6.673, 16.285], [3.325, 4.298, 19.188], [3.618, 6.988, 19.16], [4.128, 1.681, 15.598], [8.369, 1.912, 16.179], [2.396, 1.215, 14.302], [5.24, 3.078, 17.58], [8.279, 3.852, 14.36], [2.453, 9.862, 15.271], [-0.038, 0.772, 16.971], [5.162, 3.181, 19.631], [3.326, 9.559, 19.49], [1.577, 5.225, 14.938], [5.266, 5.913, 13.481], [6.18, 0.733, 17.03], [3.339, 3.369, 16.874], [5.141, 4.072, 14.937], [-0.113, 5.373, 13.588], [0.894, 6.629, 11.31], [6.829, 9.742, 19.331], [8.632, 8.36, 14.175], [4.507, 2.688, 10.872], [3.561, 7.251, 17.0], [2.435, 7.296, 15.114]]}, "run_times": ["melt and quench of 2 cells with the learned potential PET-MAD, 64 runs (174 atoms): 2,868 to 5,263 s each on 4 vCPUs (AMD EPYC, Intel Xeon).", "r²SCAN relaxation, 127 runs (174 atoms): 126 to 1,047 s each on 16 vCPUs (AMD EPYC, Intel Xeon).", "HSE06 single point, 4 runs (174 atoms): 421 to 773 s each on 16 vCPUs (AMD EPYC)."]}